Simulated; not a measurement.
{"formula": "NaSn2(PO4)3", "space_group": "R-3c", "property": "point defect", "of": {"defect": "N on O's site", "site": ["O", "36f", 0.0182, 0.2053, 0.1929]}, "method": {"name": "r²SCAN supercell at one k-point, searched from several starting structures in PBEsol, corrected for its size, and set against HSE06's band edges", "program": "VASP 6.6.1, with our DFT code for the band edges and the permittivity, and pydefect 0.10.1 for the correction", "known_error": "Twenty-four acceptors' levels were 0.26 eV from measured ones on average, and mostly too deep; formation energies were 0.5 eV off for Schottky and Frenkel pairs, nearly all in halides, and a like calculation of neutral oxygen vacancies was 0.8 eV off."}, "notes": ["Charges from +1 to −1 were calculated, in a supercell of 108 atoms whose images lie 8.9 Å apart. There, at one mean-value k-point, away from Γ, VASP relaxed eleven defect structures with PBEsol, and then, with r²SCAN, the best at each charge that the defect held. A relaxation stops, often at its first step in the second functional, once it is predicted to gain under 4 meV more in the first or 8 meV in the second, and that gain is counted. One that runs out of steps may have up to 50 meV left. The size correction (after Kumagai and Oba) uses a static permittivity of 6.2 to 6.7 by axis. Of two sites it is on the one that is lowest at a charge of −1, by 0.08 eV in PBEsol. Its other charges were started only there, and on another site its levels may differ.", "N₂ and O₂ are taken as no richer than at 1000 K and 1 bar, and all else is at 0 K.", "Each charge's spin was chosen at a k-point that splits degenerate levels, and in PBEsol unless another came close there, so a higher one may be the true one. Only the nearest neighbours are listed, so longer bonds may be left out. HSE06 often makes so wide a gap too narrow, by a few tenths of an eV or, in the widest, by over 2 eV, so levels may lie further from one edge or both than is given, and one just inside the true gap may be missed. The edges' error also passes into the formation energies of charged states, and of those with a shallow or localised carrier.", "The remaining notes are on the crystal's structure and ground state.", "The gap in r²SCAN is typically 20 to 30% too narrow, by our tests."], "caution": "Some of these results are doubtful; see the notes after them.", "structure": {"cell": {"a": 8.673, "c": 22.231}, "sites": [["Na", "6b", 0, 0, 0], ["Sn", "12c", 0, 0, 0.1452], ["P", "18e", 0.2926, 0, 0.25], ["O", "36f", 0.0182, 0.2053, 0.1929], ["O", "36f", 0.0222, 0.1887, 0.9146]], "relaxed_in": "r²SCAN", "starting_structure": "a calculated one from the Materials Project"}, "values": {"host_band_gap_eV": 5.36, "stable_charges": [1, 0, -1], "transition_levels": [{"charges": "+1/0", "above_valence_band_eV": 1.14, "below_conduction_band_eV": 4.22}, {"charges": "0/-1", "above_valence_band_eV": 2.71, "below_conduction_band_eV": 2.65}], "formation_energy_with_fermi_level_at_valence_band_top_eV": {"+1": 1.64, "0": 2.78, "-1": 5.49}, "formation_energy_with_fermi_level_in_mid_gap_eV": 2.78, "growth_for_these_energies": {"favours_the_defect": "most", "chemical_potentials_from_elements_at_0_K_eV": {"N": -1.03, "O": -3.06}, "in_equilibrium_with": ["N₂ gas at 1000 K and 1 bar", "solid NaPO₃ from the Materials Project", "solid Sn₂P₂O₇ from the Materials Project"]}, "unpaired_electrons": {"+1": 2, "0": 1, "-1": 0}, "capture_of_a_carrier": {"charge_before": -1, "captures": "hole", "zero_phonon_line_eV": 2.71, "relaxation_energy_eV": 1.37, "mean_phonon_energy_meV": 74, "huang_rhys_factor": null, "classical_barrier_to_nonradiative_capture_eV": 0.33, "emission_peak_if_radiative_eV": 1.34, "emission_width_at_300_K_eV": 0.79}}, "ground_state": {"method": "r²SCAN", "program": "our DFT code", "energy_above_hull_meV_per_atom": 0, "magnetic_order": "none"}, "notes_on_the_results": {"notes": ["Aligned by the mean electrostatic potential, HSE06's valence-band top lies 0.88 eV below r²SCAN's, and its conduction-band bottom 0.28 eV above r²SCAN's, whose gap is 4.20 eV with the supercell's settings. These values leave out spin–orbit coupling, which hardly changes the ground state's gap. Unless it is said below, a deep level stays put while those edges move, so its depth changes by that edge's shift.", "At a charge of −1, it has 1 P at 1.55 Å and 1 Sn at 1.99 Å, where O had 1 P at 1.53 Å and 1 Sn at 2.01 Å, and lies 0.4 Å off the site, and one Na atom has moved 0.8 Å towards the defect's site. At a charge of 0, with one unpaired electron and 78% of the atoms' spin on one N, it has 1 P at 1.62 Å and 1 Sn at 2.08 Å, where O had 1 P at 1.53 Å and 1 Sn at 2.01 Å, and lies 0.3 Å off the site. At a charge of +1, with two unpaired electrons and 75% of the atoms' spin on one N, it has 1 P at 1.67 Å and 1 Sn at 2.19 Å, where O had 1 P at 1.53 Å and 1 Sn at 2.01 Å.", "At a charge of −1 the defect can capture a hole from the valence-band top, which frees 2.71 eV. The atoms then move, by 4.9 amu^½ Å in mass-weighted distance, and give 1.37 eV to phonons, so the emission peaks at 1.34 eV. Of that relaxation, 0.37 eV is the correction for the cell's size, mostly for the ions' polarisation beyond it. The motion and its forces are only those within the cell. By the forces that set off that motion, the phonons' mean energy is 74 meV, and so the Huang–Rhys factor is 18. That makes the band 0.75 eV wide at half its height in the cold, and 0.79 eV at 300 K. The two states' parabolas cross 0.33 eV up, which is the classical barrier to capture without light. Any error in HSE06's gap passes into these energies. Stiff modes rule the phonons' mean energy, and far softer ones the atoms' motion, so that Huang–Rhys factor can't be trusted. The hole is taken from its band's edge, though by this method it first traps itself in this crystal, by 0.67 eV, which would lower the zero-phonon line by as much. In our tests in GaN, this method's emission peaks were 0.15 to 0.9 eV too low.", "Another form of this crystal is 1 meV per atom lower, so this one may be unstable to a distortion that this supercell can't hold."]}, "run_times": {"this_property": ["Our DFT code, r²SCAN single point (36 atoms, 25 k-points): 17 s on 4 vCPUs (Intel Xeon).", "Our DFT code, HSE06 single point (36 atoms, 16 k-points): 93 s on 16 vCPUs (Intel Xeon).", "Our DFT code, r²SCAN single point with band energies (36 atoms, 50 k-points, bands at 4 k-points): 30 s on 16 vCPUs (Intel Xeon).", "Our DFT code, r²SCAN DFPT Γ-point phonons, permittivity and Born charges with their ground state (36 atoms, 25 k-points, further k-points of its own for the field's response): 47 s on 16 vCPUs (AMD EPYC).", "pydefect, finite-size charge corrections, 11 runs: 2 to 3 s each on 4 vCPUs (AMD EPYC), summing to 31 s.", "Its runs, timed or not, include those on the perfect crystal, and any on an element, but not those behind its hull of competing phases."]}}